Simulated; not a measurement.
{"formula": "Cs", "space_group": "Im-3m", "property": "surface energy and work function", "of": {"face": "(2 1 1)", "termination": "Cs, with Cs at 2.56 Å beneath it as cut"}, "method": {"name": "r²SCAN on a slab", "program": "dft", "known_error": "In our r²SCAN tests, work functions were 0.2 eV too low on average and up to 0.7 (37 faces of 16 crystals), and five elements' mean surface energies within 21% of measurement; compounds' are untested."}, "notes": ["The surface stress is rough: in our test on one face of a metal, it went from 0.8 to 1.9 N/m with the mesh and the thickness.", "The cut breaks 8.3 Cs–Cs (5.43 Å) bonds per nm², for the two new faces together.", "The slab is bare and stoichiometric. A learned potential (PET-OMat) chose its cut and starting positions, from which r²SCAN relaxed it, with its middle held. A reconstruction may have been missed, and no other thickness was tried."], "caution": "Some of these results are doubtful; see the notes after them.", "structure": {"cell": {"a": 6.276}, "sites": [["Cs", "2a", 0, 0, 0]], "relaxed_in": "r²SCAN", "starting_structure": "a measured one from the Crystallography Open Database", "slab": {"atoms": 6, "thickness_A": 15.4, "surface_cell": {"a": 5.43, "b": 8.88, "gamma": 90.0}}}, "values": {"surface_energy_J_per_m2": 0.08, "work_function_eV": 1.92, "tensile_surface_stress_averaged_over_directions_N_per_m": 0.0, "outer_atoms_move_out_from_slab_middle_A": {"Cs": -0.18}}, "measured": ["The measured work function is 1.92 eV, at 300 K, by Fowler's photoelectric method, on a polycrystal (Alchagirov et al., 2006).", "A measured value depends on the face, and on how clean and flat the surface was.", "Measured on Cs (A2 (bcc), Im-3m): work function 1.94 eV (photoelectric).", "Measured on Cs (Im-3m): work function 1.9 eV (approximate value).", "Measured on Cs (Im-3m): work function 1.94 eV (mean of literature values)."], "ground_state": {"method": "r²SCAN", "program": "dft", "energy_above_hull_meV_per_atom": 0, "magnetic_order": "none"}, "notes_on_the_results": {"notes": ["The surface energy is so low that long-range dispersion forces, which r²SCAN lacks, may add much to it.", "The atoms of so soft a crystal can stay where the learned potential left them, with forces under the limit, so the outer atoms' moves are unsure.", "Another cut of this face gives 0.079 J/m².", "The remaining notes are on the crystal's structure and ground state.", "Its volume ends 11% larger than in the measured structure from which it began, which is beyond the usual error."]}, "run_times": {"this_property": ["The learned potential PET-OMat, first guess at the structure, which DFT may not use (1 atom): 8 s on 4 vCPUs (AMD EPYC).", "The learned potential PET-OMat, screening and relaxations of candidate slabs, 3 runs (at most 112 atoms): from 20 s (1 face) to 31 s (7 faces) on 16 vCPUs (AMD EPYC), summing to 75 s.", "r²SCAN relaxation in a fixed cell, 2 runs (cell with vacuum, 2 steps): 28 s (4 atoms, 49 k-points) and 30 s (5 atoms, 36 k-points) on 4 vCPUs (Intel Xeon).", "r²SCAN relaxation in a fixed cell, 4 runs (cell with vacuum): from 16 s (6 atoms, 35 k-points, 2 steps) to 34 s (10 atoms, 18 k-points, 5 steps) on 16 vCPUs, summing to 96 s.", "r²SCAN single point, 7 runs: from 16 s (1 atom, 1,701 k-points) to 73 s (1 atom, 1,820 k-points) on 4 vCPUs, summing to 4.5 min.", "r²SCAN single point, 5 runs: from 7 s (6 atoms, 70 k-points, cell with vacuum) to 17 s (12 atoms, 40 k-points, cell with vacuum) on 16 vCPUs (AMD EPYC), summing to 65 s.", "Together these used 85 vCPU-minutes.", "These runs were for 6 cuts of its faces together."]}}